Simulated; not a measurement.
{"formula": "NaCaAlH6", "space_group": "F-43m", "property": "orbital make-up of the electronic states", "method": {"name": "r²SCAN, with Löwdin's projections of the states", "program": "our DFT code", "known_error": "In our tests on 61 crystals, our DFT code and VASP agreed within 0.05 eV on a centre and 1 point on a share nine times in ten, but another choice of orbitals often changes a share by 10 to 60% of itself, and typically moves a centre by 0.1 eV, or by 0.3 for an early metal's d and 0.7 for a metal's p."}, "notes": ["Our DFT code projects the states on free atoms' orbitals, made orthogonal by Löwdin's method, and our own script averages over energy, so counts and shares are approximate.", "A shell's centre is the mean energy of the middle 80% of its filled states, over all its element's atoms, and its marks are the means around their 10% and 90% points. Its count includes its share of the bonds, so a formally empty shell has one too.", "Energies are from the valence-band top, and states are counted down to −12 eV, or −17 for Al 3p. A shell may have gaps between its marks, so its centre is a mean and needn't be a level. Weight in a distant band can pull a mark far out, and the centre too.", "The shares of the highest filled and the lowest empty state are means over any states that are degenerate with them. Those within 0.3 eV can differ, since a flatter band nearby can outweigh that state.", "The empty d shell of Ca is projected on for the shares, and not for the counts.", "The d shell of Ca is wide enough to take in part of the neighbours' states, so its weight in the filled states can be too high.", "The remaining notes are on the crystal's structure and ground state.", "The gap in r²SCAN is typically 20 to 30% too narrow, by our tests."], "caution": "Some of these results are doubtful; see the notes after them.", "structure": {"cell": {"a": 7.141}, "sites": [["Na", "4a", 0, 0, 0], ["Ca", "4b", 0.5, 0.5, 0.5], ["Al", "4c", 0.25, 0.25, 0.25], ["H", "24g", 0.0088, 0.25, 0.25]], "relaxed_in": "r²SCAN", "starting_structure": "a calculated one, made by putting other elements into a structure from the Materials Project or the Crystallography Open Database and relaxing it with the learned potential PET-OMat"}, "values": {"filled_shells": {"Al 3p": {"electrons_per_atom": 2.4, "centre_eV": -3.73, "lower_mark_eV": -4.7, "upper_mark_eV": -3.0}, "H 1s": {"electrons_per_atom": 1.4, "centre_eV": -2.91, "lower_mark_eV": -6.5, "upper_mark_eV": -0.8}}, "shares_within_0.3_eV_of_the_valence_band_top_percent": {"H 1s": 94, "Ca 3d": 3, "the rest": 2}, "shares_within_0.3_eV_of_the_conduction_band_bottom_percent": {"Ca 3d": 48, "H 1s": 2, "Al 3p": 1, "the rest": 49}, "shares_of_the_highest_filled_state_percent": {"H 1s": 98, "the rest": 2}, "shares_of_the_lowest_empty_state_percent": {"Ca 3d": 47, "Al 3p": 1, "H 1s": 1, "the rest": 52}}, "ground_state": {"method": "r²SCAN", "program": "our DFT code", "energy_above_hull_meV_per_atom": 20, "magnetic_order": "none"}, "notes_on_the_results": {"notes": ["The rest of the states lies in shells that aren't named, such as most elements' outer s, or in no orbital, as between the atoms. At the conduction-band bottom it is so large that the named shells are a poor description. Most metals' empty p shells aren't projected on, so their neighbours' counts and shares take in part of that weight."]}, "run_times": {"this_property": ["Our DFT code, r²SCAN single point with density of states, 2 runs (9 atoms, 6×6×6 k-mesh, 14×14×14 k-mesh for the density of states): 9 s each on 4 vCPUs (Intel Xeon).", "Of these, the runs added for the analysis of the shells (methods run: r²SCAN) used 36 vCPU-seconds.", "Of these, the runs added for the analysis of the band edges (methods run: r²SCAN) used 36 vCPU-seconds.", "A calculation may also rest on runs that weren't added for it."]}}